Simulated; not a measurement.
{"material": "amorphous Sn₄₂Si₂₄Zr₂₀In₁₄ oxide", "nominal_atomic_percent": {"In": 4.78, "O": 65.87, "Si": 8.19, "Sn": 14.33, "Zr": 6.83}, "how_its_cells_were_made": "The learned potential PET-MAD-S 1.6 cooled 6 melts of about 98 atoms (starting temperature 3400 to 4400 K) at 75 to 96 K/ps, with its pressure corrected to DFT's, to 45% of their starting temperature, and then to 300 K in a few ps. VASP, in r²SCAN+rVV10 without spin, then relaxed each glass's atoms and volume at 0 K. Springs kept the hot anions from pairing. So fast a quench leaves more disorder than a real glass has, and the composition may really crystallise or unmix.", "cells": 6, "density": {"method": "The volume that VASP's r²SCAN+rVV10 gave after the learned potential's quench.", "known_error": "It was 4% from the measured density (root mean square) in 45 oxide glasses and dense films.", "g_per_cm3": 5.43}, "thermal_conductivity": {"method": "Calculated by the harmonic theory of Allen and Feldman, in r²SCAN+rVV10 without spin, by our plane-wave PAW DFT code. That relaxed each cell's atoms again at its volume, to 0.003 eV/Å, and found its force constants by perturbation theory, at 500 eV and Γ. They were interpolated to 4×4×4 wavevectors, with the long-ranged forces of the Born charges. A mode's diffusivity sums its couplings to the others by the heat flux, and we gave that sum's delta function a Gaussian's standard deviation of 1.2 meV, which is four spacings of the lower half of the modes. The modes have Bose–Einstein statistics, and the structure is frozen at every temperature. Anharmonicity, the long free paths of sound waves, any electrons' heat and a film's interfaces are left out.", "known_error": "It usually reads low, and it failed its check on films. For about 55 bulk oxide glasses at room temperature, it gave a median 0.8 of the measured value, and 0.65 to 1.1 for eight in ten. About a quarter of those were measured as diffusivities, which we multiplied by our own heat capacities. For 19 oxide and nitride films the median was 0.8 too, but that range was 0.5 to 1.6, and it predicted the changes between one laboratory's films no better than assuming none. In–Zn and In–Ga–Zn oxides read 0.45 to 0.75, and no oxide of Hf or Zr could be checked. Other temperatures are nearly unchecked, and the cold values can be much lower still, as Si₃N₄'s was at 100 K.", "numerical_tests": "In tests on three to fourteen oxide cells each, other k-points, a higher cutoff or HSE06 moved the value at 300 K by under 2%. Twice the atoms moved Al₂O₃'s by 2%, and SiO₂'s by −1 ± 8%. VASP's force constants, with our own sum, agreed within 3% in two cells.", "cautions": ["Some of these results are doubtful; see the notes after them."], "at_300_k_w_per_m_k": 0.753, "its_standard_error_over_the_cells": 0.02, "by_cell_at_300_k_w_per_m_k": {"1": 0.702, "2": 0.785, "3": 0.792, "4": 0.769, "5": 0.786, "6": 0.684}, "thermal_diffusivity_at_300_k_mm2_per_s": 0.322, "by_temperature_w_per_m_k": {"100 K": 0.404, "150 K": 0.542, "200 K": 0.638, "250 K": 0.706, "300 K": 0.753, "400 K": 0.812, "500 K": 0.846, "600 K": 0.866}, "notes_on_the_results": {"cautions": ["In cell 1, some interpolated modes away from Γ are imaginary, and are left out."]}}, "minimum_thermal_conductivity": {"method": "Cahill and Pohl's formula, for comparison, with the speeds of sound from Voigt's averages of VASP's r²SCAN+rVV10 elastic constants. For those a learned potential proposed how the ions follow a strain.", "known_error": "For about 75 oxides and nitrides, the value at 300 K was a median 1.0 times the measured one, and 0.7 to 1.6 for eight in ten. Such cells' Young's moduli average about a fifth under the measured ones, so the speeds are probably a tenth low.", "longitudinal_and_transverse_speeds_km_per_s": [5.25, 2.67], "at_300_k_w_per_m_k": 0.96, "at_high_temperature_w_per_m_k": 1.1}, "thermodynamics": {"method": "Our harmonic sums over the same r²SCAN+rVV10 modes of our DFT code, at constant volume.", "known_error": "They weren't checked against measurements. They leave out anharmonicity, expansion, the glass transition and the configurational entropy.", "heat_capacity_j_per_g_k": {"100 K": 0.172, "150 K": 0.262, "200 K": 0.333, "250 K": 0.388, "300 K": 0.43, "400 K": 0.487, "500 K": 0.52, "600 K": 0.541}, "vibrational_entropy_at_300_k_j_per_k_and_mole_of_atoms": 18.4, "zero_point_energy_mev_per_atom": 76.4}, "vibrations": {"method": "Our sums over the same harmonic r²SCAN+rVV10 modes and Allen–Feldman diffusivities of our DFT code, with the cells pooled. A participation ratio is 1 where all atoms share a mode's energy equally.", "known_error": "They weren't checked against measurements. In four cells of various glasses, VASP's wavenumbers agreed within about 5 cm⁻¹ (root mean square). So small a cell describes the lowest band poorly, and overstates a localised mode's participation ratio.", "columns": ["per cent of the modes", "their mean diffusivity in mm²/s", "per cent of the conductivity at 300 K", "their mean participation ratio at Γ", "per cent of the infrared intensity at Γ, by the Born charges of every cell"], "by_wavenumber_per_cm": {"0 to 100": [8.0, 0.621, 21.1, 0.23, 0.9], "100 to 200": [17.3, 0.425, 30.4, 0.34, 4.8], "200 to 300": [16.0, 0.309, 19.1, 0.39, 10.0], "300 to 400": [12.8, 0.228, 10.1, 0.34, 13.6], "400 to 500": [12.3, 0.224, 8.1, 0.29, 17.7], "500 to 600": [11.5, 0.222, 6.4, 0.28, 15.2], "600 to 700": [8.0, 0.188, 3.1, 0.18, 8.9], "700 to 800": [4.5, 0.106, 0.8, 0.1, 5.3], "800 to 900": [3.4, 0.067, 0.3, 0.07, 6.0], "900 to 1000": [3.8, 0.084, 0.3, 0.07, 9.2], "1000 to 1100": [2.1, 0.1, 0.2, 0.05, 6.8], "1100 to 1200": [0.4, 0.076, 0.0, 0.02, 1.5]}}, "dielectric_response": {"method": "Perturbation theory in r²SCAN+rVV10 by our DFT code, on a shifted 2×2×2 mesh, with the ions' part from the harmonic modes at Γ. One soft mode can dominate that part in a cell, so these are medians over every cell.", "known_error": "These weren't themselves checked against measurements. In 356 oxide cells both constants were a median 2% above those of a method in VASP, whose static constant erred by about 25% against measured oxides. That one was 1.6 to 1.8 times too high for five of nine films with much La or Zr, and only 0.4 to 0.6 of the four highest measured constants, those of Nb₂O₅, SrTa₂O₆, LaLuO₃ and a bismuth borate.", "electronic_dielectric_constant": 3.87, "static_dielectric_constant": 13.7, "mean_born_charges_e": {"In": 3.35, "O": -2.07, "Si": 3.48, "Sn": 4.02, "Zr": 4.87}}, "run_times": ["r²SCAN+rVV10 relaxation, perturbation theory with a field and Allen–Feldman sums in our DFT code, 6 runs (97 to 99 atoms): 503 to 648 s each on 16 vCPUs (AMD EPYC)."]}